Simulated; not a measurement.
{"formula": "Pd6GaSb2", "space_group": "P-62m", "property": "plasma frequency and Fermi velocity", "method": {"name": "r²SCAN", "program": "The DFT code and BoltzTraP2 26.3.1", "known_error": "In our tests on 28 metals, its plasma frequencies missed the measured ones by 13% in the median and were mostly too high, most of all in the magnets Fe and FeSn, at 1.7 and 2.6 times the measured."}, "notes": ["BoltzTraP2 interpolated the bands from 140 irreducible k-points. The sums over the Fermi surface are at 300 K, without spin–orbit coupling. The plasma frequency is Drude's, unscreened. All electrons are taken to have one mean free path λ, which isn't calculated. Correlations that make electrons heavier are left out."], "structure": {"cell": {"a": 7.063, "c": 3.436}, "sites": [["Pd", "3f", 0.3809, 0, 0], ["Pd", "3g", 0.7376, 0, 0.5], ["Ga", "1a", 0, 0, 0], ["Sb", "2d", "1/3", "2/3", 0.5]], "relaxed_in": "r²SCAN", "starting_structure": "a calculated one from the Alexandria database"}, "values": {"plasma_frequency_eV": 3.76, "rms_fermi_velocity_1e5_m_per_s": 7.38, "resistivity_times_mean_free_path_1e-16_ohm_m2": 27.0, "lowest_plasma_frequency_eV": 3.75, "highest_plasma_frequency_eV": 3.78, "resistivity_times_mean_free_path_along_best_axis_1e-16_ohm_m2": 25.9, "resistivity_times_mean_free_path_along_worst_axis_1e-16_ohm_m2": 29.4}, "ground_state": {"method": "r²SCAN", "program": "dft", "energy_above_hull_meV_per_atom": 0, "magnetic_order": "none"}, "notes_on_the_results": {"notes": ["The plasma frequency is 3.75 eV in the ab plane and 3.78 along c, with a root mean square of 3.76. On their own k-mesh, these sums have 0.16 states per eV and atom at the Fermi level.", "The resistivity times λ is 25.9 × 10⁻¹⁶ Ω m² in the ab plane and 29.4 along c, with a harmonic mean of 27.0."]}, "run_times": {"this_property": ["r²SCAN single point with band energies (9 atoms, 432 k-points, bands at 64 k-points): 30 s on 4 vCPUs (AMD EPYC).", "r²SCAN single point with band energies, 2 runs (9 atoms, 432 k-points): 15 s (bands at 140 k-points) and 23 s (bands at 320 k-points) on 16 vCPUs (AMD EPYC).", "BoltzTraP2, band interpolation and Boltzmann transport, 2 runs (9 atoms, 5 bands): 7 s (64 irreducible k-points) and 11 s (140 irreducible k-points) on 4 vCPUs (AMD EPYC).", "Together these used 13 vCPU-minutes."]}}